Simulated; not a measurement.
{"material": "amorphous SiO₂/largely crystalline HfO₂ with an oxide layer of 50% Ba and 50% Mg", "family": "dipole layers between amorphous silica and largely crystalline hafnia", "design": {"dopant": "Ba", "codopant": "Mg", "share": 50}, "added_cations_1e14_per_cm2": {"Ba": 3.63, "Mg": 3.63}, "method": "Learned potentials made this structure. NEP89 quenched the two films, and PET-MAD relaxed them, and then, with every mass set to 25 u, melted the middle of the stack at 5000 K, held it at 3200 K for 4.5 ps, cooled it to 1400 K in 9 ps and then to 100 K, and relaxed it. r²SCAN at 500 eV (PAW, Γ point, dipole correction) then relaxed it for up to 12 steps, towards 0.12 eV/Å. Atoms tagged 0 stayed where the potentials put them, and those tagged 2 moved as one body. The undoped stacks' and crystalline oxides' values were calculated beforehand in the DFT code, with the same PAW files. A threshold shift is the vacuum step of a blank, which is the same stack with a layer of HfO₂, less this stack's.", "check_against_measurements": "This method missed its check: for six elements, differences between mean shifts were 0.32 V off, where 0.25 was allowed and predicting no change gives 0.44. That supports a large change's direction, and not its size. The other quantities are unchecked. No measured shift was compared for Ba.", "limits": "There is no silicon channel, gate metal or fixed charge, and the layer was put at the interface by hand. The potentials have no explicit long-range electrostatics. PET-MAD's energies favour large dipoles more than r²SCAN's do, so it probably exaggerates differences between layers. The slab's free faces can set its gap. The melt's height is fixed by an assumed volume for each oxide, which the added thickness mostly repeats.", "note": "This is one small glass. Its step scatters from glass to glass by 0.6 to 1.2 V, depending on the layer, so only the mean of many is a prediction. A state's shares are as the DFT code divides it among the atoms, and another division would give other shares.", "zero_of_the_shifts": "The blank only adds HfO₂ to HfO₂, which should shift nothing, yet its vacuum step lies 0.26 ± 0.05 V from that of the stack with no layer, for an unknown cause. So the zero of these shifts is unsure by about that much, and those from the blank were mostly more negative than the measured ones.", "threshold_shift_of_all_cells_V": {"mean": -0.983, "standard_error": 0.074, "cells": 128, "mean_from_the_stack_with_no_layer": -0.718}, "r2SCAN": {"vacuum_step_hafnia_less_silica_eV": 0.124, "slab_gap_eV": 3.386, "highest_filled_state_shares": {"Si": 0.0, "O": 0.94, "Hf": 0.05, "Mg": 0.0, "Ba": 0.0}, "lowest_empty_state_shares": {"Si": 0.24, "O": 0.64, "Hf": 0.01, "Mg": 0.04, "Ba": 0.07}, "threshold_shift_V": -1.529, "largest_force_left_eV_per_angstrom": 0.116, "dopants": {"Ba": {"effective_coordination_number": 5.11, "oxygen_bond_angstrom": 2.7, "share_of_its_oxygens_on_Si": 0.5, "share_of_its_oxygens_on_Hf": 0.64}, "Mg": {"effective_coordination_number": 3.97, "oxygen_bond_angstrom": 2.025, "share_of_its_oxygens_on_Si": 0.73, "share_of_its_oxygens_on_Hf": 0.4}}, "Si_O_Si_bridges": 41, "oxygens_on_one_Si": 14, "O_O_bonds": 0}, "structure_from_the_learned_potentials": {"cell_angstrom": [10.5, 10.5, 29.0], "elements": "Si O Si O O Si Si O Si O O O O Si O Si O O O O Si O Si O O Si Si Si O O O O Si O O Si O O O Si O O O Si O Si O O O O O O O Si Si O O O O O O O Si Si Si O Si O O Si O O O Hf O O O Hf Hf O Hf O O O O O O O O O O Hf O O O Hf O O O Hf O O O O O Hf O O O Hf O Hf O Hf Hf O Hf O O O O O Hf Hf O Hf Hf O O O Hf O Hf Hf O O Hf O O O Hf O Hf Hf Mg Ba Mg O Ba O Mg O Mg O O O O Ba Ba O", "tags": "0000110001101111111110100001111010101101010011010100110011100000000011001221112122121221222111111121221122212212212212111222111122122112212221111111111111111111", "positions_angstrom": [[4.75, 7.036, 8.712], [2.42, 5.132, 5.966], [0.911, 1.338, 6.231], [9.968, 1.146, 5.462], [7.805, 2.231, 11.986], [7.248, 5.371, 9.441], [4.015, 5.354, 6.344], [6.361, 6.863, 8.922], [9.177, 10.267, 5.895], [8.112, 5.97, 10.657], [5.092, 2.016, 11.438], [8.077, 5.046, 8.065], [9.21, 1.82, 14.149], [3.948, 0.992, 10.777], [5.281, 6.489, 14.675], [9.111, 1.389, 12.618], [2.911, 4.931, 10.669], [8.904, 7.457, 12.558], [4.394, 0.876, 9.233], [2.165, 8.862, 9.374], [1.762, 4.711, 9.496], [4.184, 5.686, 7.953], [3.022, 8.618, 10.758], [8.884, 2.545, 8.177], [4.571, 6.675, 5.556], [6.017, 2.934, 6.319], [1.333, 4.062, 6.56], [6.622, 2.49, 10.926], [10.233, 8.213, 9.864], [5.674, 4.02, 14.978], [3.923, 9.928, 11.278], [9.097, 10.41, 7.535], [0.207, 2.472, 16.591], [2.568, 8.235, 5.575], [2.394, 1.501, 10.886], [8.727, 3.839, 7.204], [9.307, 10.302, 12.372], [6.949, 1.247, 9.866], [7.56, 3.459, 6.114], [8.465, 5.931, 12.317], [10.188, 4.301, 6.567], [4.505, 4.785, 12.719], [1.618, 2.688, 5.725], [0.97, 7.788, 8.928], [1.288, 6.209, 9.126], [1.346, 2.653, 11.4], [4.386, 8.223, 7.652], [0.04, 2.092, 12.121], [6.209, 0.022, 7.571], [9.807, 0.624, 9.907], [0.701, 8.116, 7.393], [10.209, 9.089, 5.375], [0.774, 3.683, 10.296], [2.922, 4.845, 12.352], [6.171, 10.5, 5.941], [0.667, 1.459, 7.831], [6.616, 3.967, 10.148], [2.126, 3.408, 12.616], [4.138, 7.496, 10.191], [5.818, 1.536, 5.48], [7.659, 10.104, 5.365], [1.819, 3.884, 8.082], [4.148, 8.184, 6.029], [5.887, 1.155, 8.681], [1.2, 8.951, 6.089], [4.926, 4.071, 5.927], [9.696, 1.158, 8.421], [5.078, 9.391, 5.44], [9.73, 5.037, 12.742], [5.665, 5.186, 13.792], [1.77, 10.483, 6.101], [5.759, 2.565, 7.89], [0.904, 6.288, 17.684], [4.299, 2.524, 23.21], [0.299, 9.527, 21.622], [5.952, 6.374, 17.614], [3.609, 2.052, 18.838], [2.678, 7.881, 18.325], [6.965, 7.774, 22.108], [2.103, 5.867, 13.272], [4.302, 6.022, 23.209], [3.156, 0.774, 23.632], [1.491, 4.394, 19.966], [5.598, 7.772, 23.58], [1.215, 9.366, 17.804], [0.301, 6.026, 21.622], [5.549, 9.526, 21.624], [9.224, 0.347, 19.099], [0.346, 4.274, 23.577], [8.075, 2.524, 21.819], [8.077, 6.024, 21.817], [2.817, 3.994, 18.463], [1.166, 2.721, 17.946], [0.337, 7.344, 14.819], [4.146, 4.292, 20.027], [5.266, 6.039, 19.555], [3.046, 7.267, 16.238], [0.183, 3.878, 15.688], [8.405, 4.274, 23.63], [5.592, 9.292, 19.492], [5.546, 2.525, 21.623], [3.157, 7.775, 23.631], [9.197, 2.123, 17.072], [9.488, 7.737, 19.339], [0.296, 2.523, 21.619], [9.551, 2.523, 23.207], [3.155, 4.274, 23.635], [1.0, 1.109, 16.144], [5.597, 4.273, 23.579], [9.553, 9.523, 23.21], [6.43, 0.781, 19.838], [9.55, 6.023, 23.207], [0.349, 0.775, 23.579], [5.428, 2.784, 19.558], [1.714, 4.274, 22.106], [2.827, 9.525, 21.82], [4.5, 5.662, 16.422], [5.549, 6.023, 21.622], [6.737, 9.514, 17.842], [6.671, 4.388, 19.919], [6.629, 2.455, 17.91], [8.407, 0.776, 23.634], [4.301, 9.524, 23.209], [6.964, 0.774, 22.109], [3.497, 5.961, 18.344], [0.041, 9.452, 19.522], [5.391, 2.34, 16.211], [1.506, 7.751, 19.978], [2.824, 2.525, 21.821], [2.828, 6.023, 21.82], [2.372, 0.707, 17.849], [5.597, 0.776, 23.581], [1.714, 0.773, 22.105], [0.026, 6.065, 19.546], [2.774, 4.542, 16.261], [8.076, 9.524, 21.826], [1.716, 7.774, 22.106], [9.482, 4.446, 19.234], [8.407, 7.771, 23.634], [0.348, 7.775, 23.578], [6.963, 4.274, 22.106], [1.465, 0.604, 19.806], [1.411, 6.023, 15.797], [7.689, 0.786, 17.915], [0.492, 6.99, 12.887], [7.927, 8.85, 10.477], [0.071, 2.797, 19.654], [4.831, 3.896, 17.529], [9.975, 9.77, 15.113], [7.081, 5.368, 13.022], [10.272, 3.504, 13.804], [4.184, 7.826, 19.734], [0.333, 9.803, 10.934], [6.662, 7.705, 20.035], [6.725, 0.883, 15.935], [1.813, 8.433, 11.83], [3.851, 1.165, 16.267], [5.178, 9.258, 15.817], [8.01, 4.685, 17.356], [3.819, 9.657, 18.12]]}, "structure_after_r2SCAN": {"cell_angstrom": [10.5, 10.5, 29.0], "elements": "Si O Si O O Si Si O Si O O O O Si O Si O O O O Si O Si O O Si Si Si O O O O Si O O Si O O O Si O O O Si O Si O O O O O O O Si Si O O O O O O O Si Si Si O Si O O Si O O O Hf O O O Hf Hf O Hf O O O O O O O O O O Hf O O O Hf O O O Hf O O O O O Hf O O O Hf O Hf O Hf Hf O Hf O O O O O Hf Hf O Hf Hf O O O Hf O Hf Hf O O Hf O O O Hf O Hf Hf Mg Ba Mg O Ba O Mg O Mg O O O O Ba Ba O", "tags": "0000110001101111111110100001111010101101010011010100110011100000000011001221112122121221222111111121221122212212212212111222111122122112212221111111111111111111", "positions_angstrom": [[4.75, 7.036, 8.712], [2.42, 5.132, 5.966], [0.911, 1.338, 6.231], [9.968, 1.146, 5.462], [7.889, 2.315, 11.942], [7.27, 5.416, 9.427], [4.015, 5.354, 6.344], [6.361, 6.863, 8.922], [9.177, 10.267, 5.895], [8.236, 6.058, 10.523], [5.165, 2.036, 11.444], [8.077, 5.046, 8.065], [9.274, 2.078, 14.142], [4.005, 1.03, 10.792], [5.4, 6.907, 14.323], [9.19, 1.524, 12.656], [2.99, 4.993, 10.548], [9.017, 7.637, 12.371], [4.401, 0.9, 9.234], [2.234, 8.807, 9.297], [1.777, 4.734, 9.475], [4.184, 5.686, 7.953], [3.06, 8.673, 10.709], [8.884, 2.545, 8.177], [4.571, 6.675, 5.556], [6.017, 2.934, 6.319], [1.333, 4.062, 6.56], [6.684, 2.54, 10.911], [10.279, 8.287, 9.868], [5.802, 4.463, 14.821], [3.994, 9.956, 11.248], [9.097, 10.41, 7.535], [0.388, 2.957, 16.445], [2.568, 8.235, 5.575], [2.472, 1.554, 10.926], [8.727, 3.839, 7.204], [9.355, 10.44, 12.44], [6.967, 1.281, 9.846], [7.56, 3.459, 6.114], [8.598, 6.109, 12.16], [10.188, 4.301, 6.567], [4.632, 5.019, 12.526], [1.618, 2.688, 5.725], [0.97, 7.788, 8.928], [1.228, 6.201, 9.104], [1.46, 2.734, 11.44], [4.386, 8.223, 7.652], [0.159, 2.171, 12.156], [6.209, 0.022, 7.571], [9.791, 0.63, 9.906], [0.701, 8.116, 7.393], [10.209, 9.089, 5.375], [0.837, 3.718, 10.322], [3.036, 5.002, 12.23], [6.171, 10.5, 5.941], [0.667, 1.459, 7.831], [6.653, 4.022, 10.152], [2.298, 3.55, 12.566], [4.178, 7.524, 10.195], [5.818, 1.536, 5.48], [7.659, 10.104, 5.365], [1.819, 3.884, 8.082], [4.148, 8.184, 6.029], [5.887, 1.155, 8.681], [1.2, 8.951, 6.089], [4.926, 4.071, 5.927], [9.696, 1.158, 8.421], [5.078, 9.391, 5.44], [9.86, 5.229, 12.606], [5.773, 5.53, 13.575], [1.77, 10.483, 6.101], [5.759, 2.565, 7.89], [1.144, 6.701, 17.455], [4.522, 3.055, 22.959], [0.522, 10.059, 21.37], [6.151, 6.944, 17.324], [3.888, 2.555, 18.5], [2.905, 8.364, 18.069], [7.188, 8.305, 21.856], [2.209, 6.057, 13.094], [4.525, 6.554, 22.958], [3.379, 1.306, 23.38], [1.71, 4.918, 19.732], [5.821, 8.304, 23.328], [1.434, 9.83, 17.515], [0.524, 6.557, 21.37], [5.772, 10.058, 21.372], [9.422, 0.656, 18.63], [0.569, 4.805, 23.325], [8.298, 3.055, 21.567], [8.3, 6.556, 21.565], [3.044, 4.516, 18.244], [1.386, 3.234, 17.744], [0.464, 7.646, 14.633], [4.358, 4.804, 19.807], [5.491, 6.564, 19.304], [3.224, 7.711, 15.972], [0.383, 4.33, 15.491], [8.628, 4.806, 23.378], [5.791, 9.801, 19.235], [5.77, 3.056, 21.372], [3.38, 8.306, 23.38], [9.376, 2.688, 16.937], [9.724, 8.235, 19.005], [0.519, 3.054, 21.368], [9.774, 3.054, 22.955], [3.378, 4.806, 23.383], [1.152, 1.598, 15.96], [5.82, 4.804, 23.328], [9.776, 10.054, 22.958], [6.682, 1.288, 19.57], [9.773, 6.554, 22.955], [0.572, 1.306, 23.327], [5.659, 3.318, 19.326], [1.937, 4.806, 21.854], [3.05, 10.056, 21.568], [4.715, 6.181, 16.179], [5.772, 6.555, 21.371], [6.867, 10.015, 17.545], [6.894, 4.924, 19.657], [6.816, 2.982, 17.667], [8.63, 1.307, 23.383], [4.524, 10.056, 22.957], [7.187, 1.306, 21.857], [3.722, 6.468, 18.1], [0.282, 9.929, 19.268], [5.453, 2.841, 16.063], [1.728, 8.264, 19.718], [3.047, 3.056, 21.57], [3.051, 6.554, 21.568], [2.58, 1.198, 17.597], [5.82, 1.307, 23.33], [1.937, 1.305, 21.853], [0.241, 6.582, 19.307], [3.031, 4.96, 16.04], [8.299, 10.056, 21.574], [1.939, 8.305, 21.854], [9.684, 4.982, 18.998], [8.63, 8.303, 23.382], [0.571, 8.307, 23.326], [7.186, 4.805, 21.854], [1.688, 1.1, 19.535], [1.608, 6.364, 15.583], [7.824, 1.282, 17.635], [0.574, 7.177, 12.748], [7.942, 8.966, 10.403], [0.295, 3.402, 19.432], [5.081, 4.479, 17.359], [10.268, 10.024, 15.287], [7.208, 5.588, 12.844], [10.314, 3.736, 13.726], [4.391, 8.333, 19.489], [0.298, 9.858, 11.03], [6.873, 8.231, 19.771], [6.791, 1.43, 15.708], [1.839, 8.585, 11.772], [3.947, 1.609, 15.96], [5.302, 9.794, 15.521], [8.179, 5.179, 17.137], [4.017, 10.148, 17.863]]}, "run_times": ["melt and quench of 2 cells with the learned potential PET-MAD, 64 runs (160 atoms): 2,010 to 4,848 s each on 4 vCPUs (AMD EPYC, Intel Xeon).", "r²SCAN relaxation, 128 runs (160 atoms): 110 to 1,041 s each on 16 vCPUs (AMD EPYC, Intel Xeon).", "HSE06 single point, 4 runs (160 atoms): 398 to 559 s each on 16 vCPUs (AMD EPYC)."]}